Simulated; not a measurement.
{"formula": "La2Au4Ga3Si", "space_group": "P-4m2", "property": "optical response and colour of a metal", "method": {"name": "r²SCAN", "program": "dft", "known_error": "In our tests on 21 metals, its reflectance near 633 nm missed the measured one by 4 percentage points in the median, but by 19 to 28 in copper, TiN and AuAl₂, and in an earlier test by 38 in VN."}, "notes": ["The spectrum is that of independent particles, without local fields or spin–orbit coupling. The free electrons' damping isn't calculated, but taken as 0.1 eV. The transitions between bands are smeared by 0.1 eV, and their lifetimes, which would smooth peaks and dips, are left out.", "A reflectance is a flat surface's at normal incidence, and the colour is that of its mirror reflection in daylight. They and ε are means over polarisations. The film is free-standing and has that mean ε, and the sunlight is AM1.5G. The sphere is far smaller than the wavelength, and a value for a range is a mean over photon energy.", "r²SCAN puts the filled d bands of Au too high, so any transitions from them begin too low, in a true metal by some tenths of an eV. r²SCAN misplaces the f levels of La, so the transitions from or to them are unreliable.", "The lowest plasmon is taken as the first energy at which ε₁ rises through zero with an ε₂ under 2, or under 5 if that zero is sharp. The strongest peak of energy loss can lie far higher. Over 8 eV ε₁ often grazes zero, so the plasmon can be many eV wide, and another zero could have counted. Its energy hasn't been tested against measurement."], "structure": {"cell": {"a": 4.469, "c": 10.3}, "sites": [["La", "2g", 0, 0.5, 0.2537], ["Au", "1a", 0, 0, 0], ["Au", "1b", 0.5, 0.5, 0], ["Au", "2g", 0, 0.5, 0.6211], ["Ga", "1c", 0.5, 0.5, 0.5], ["Ga", "2g", 0, 0.5, 0.8681], ["Si", "1d", 0, 0, 0.5]], "relaxed_in": "r²SCAN", "starting_structure": "a calculated one from the Alexandria database"}, "values": {"unscreened_plasma_energy_of_free_electrons_eV": 4.67, "least_unscreened_plasma_energy_over_polarisations_eV": 3.35, "polarisation_of_plasmon_and_onset": "across c", "lowest_plasmon_eV": 12.97, "interband_onset_eV": null, "reflectance_percent": {"450 nm": 50, "550 nm": 56, "633 nm": 54, "650 nm": 54}, "permittivity_at_633_nm": {"ε1": -1.4, "ε2": 20}, "interband_ε2": {"0.5 eV": 74, "0.75 eV": 37, "1 eV": 26, "1.25 eV": 19, "1.5 eV": 17, "2 eV": 20, "3 eV": 9.1, "5 eV": 7.2}, "plasmonic_quality_−ε1/ε2_at_633_nm": 0.07, "colour_CIELAB": {"L*": 79, "a*": -3, "b*": 5, "C*": 5}, "sunlight_absorbed_by_an_opaque_piece_percent": 40, "daylight_through_a_10_nm_film_percent": 26, "width_of_hyperbolic_range_eV": 0.0, "absorption_of_a_small_sphere_in_water_um2_per_um3": {"400 to 700 nm": 20, "700 to 1350 nm": 6.6}, "mean_interband_ε2_from_800_to_2500_nm": 31}, "ground_state": {"method": "r²SCAN", "program": "dft", "energy_above_hull_meV_per_atom": 20, "magnetic_order": "none"}, "notes_on_the_results": {"notes": ["The free electrons' plasma energy is 4.67 eV (5.2 across c and 3.4 along c). The plasmon is given for light polarised across c, where the crystal conducts best. That polarisation's ε₁ first rises through zero at 1.55 eV, but with an ε₂ of 18 that is too damped to count as a plasmon. The lowest zero that is sharp, or has little loss, is the plasmon at 12.97 eV.", "For light polarised across c, the ε₂ of the transitions between bands is already over 1 at 0.3 eV, the lowest energy that is looked at, so no onset is given. A clear window, in which it stays under 1 just above the plasmon, is looked for only where the plasmon lies under 5 eV.", "At 633 nm, by axis, ε is −2.0 + 23i across c and −0.22 + 12i along c. Depending on the polarisation, it reflects 58% across c and 46% along c, a contrast of 11 points by the unrounded values.", "The absorption of a small sphere of it in water has no strong, clear peak between 0.5 and 5 eV, but rises to 71 μm² per μm³ by 5 eV. The sphere's plasmon needs ε₁ near −3.5 and a small ε₂.", "From 4.30 eV to 5.07 eV, ε₁ is negative for one polarisation and positive for another, and that is the widest of several such stretches. But to count as hyperbolic it has to be larger in size than ε₂ in both, and no such range is 0.05 eV wide. Within that stretch it comes nearest at 4.96 eV, where ε is −2.5 + 6.6i across c and 0.41 + 8.8i along c."]}, "run_times": {"this_property": ["r²SCAN single point with independent-particle optics (10 atoms, 294 k-points, 147-point k-mesh for the optics, 156 bands, k·p interpolation between the k-points): 1.7 min on 4 vCPUs (AMD EPYC)."]}}